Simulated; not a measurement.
{"formula": "Ti6NbSb", "space_group": "Amm2", "property": "relaxed structure and formation energy", "method": {"name": "r²SCAN", "program": "dft", "known_error": "On alloys and other crystals with few anions or none in our tests, it missed measured formation enthalpies by 0.05 eV per atom and volumes by 1.5% on average. Its competing phases and elements may have used any of our builds. Put on one zero, their energies agreed within 0.13 meV per atom in nine of ten, but about one magnetic run in fifty ended in another state."}, "notes": ["The values with spin–orbit coupling rest on a further run, with no atom moved and the spins started along c. All the others leave it out.", "The hull is built from a list of measured and predicted phases of these elements, in the same method. Most of those were relaxed by a learned potential and then loosely by DFT, which in a few left the potential's cell as it was.", "In our tests the cohesive energies of 22 transition metals missed by 0.4 eV per atom on average, and a compound carries its elements' errors in proportion.", "The states at the Fermi level are averaged over about 0.1 eV.", "A label such as Ti1 counts that element's sites, in the structure's order.", "The formation energy is relative to ω-Ti (lower in r²SCAN than its usual form), bcc Nb and rhombohedral Sb.", "Our list of phases has no other structure of this formula, so none was compared.", "r²SCAN can give a metal moments that are too large, or that the real one lacks, and can choose the wrong order."], "caution": "Some of these results are doubtful; see the notes after them.", "structure": {"cell": {"a": 4.508, "b": 6.71, "c": 9.391}, "sites": [["Ti", "2a", 0, 0, 0], ["Ti", "2b", 0.5, 0, 0.2249], ["Ti", "4d", 0, 0.2275, 0.245], ["Ti", "4e", 0.5, 0.241, 0.483], ["Nb", "2a", 0, 0, 0.4921], ["Sb", "2b", 0.5, 0, 0.7365]], "relaxed_in": "r²SCAN", "before_relaxation": {"source": "a calculated one from the Alexandria database", "space_group": "Amm2", "cell": {"a": 4.507, "b": 6.672, "c": 9.41}, "sites": [["Ti", "2a", 0, 0, 0], ["Ti", "2b", 0.5, 0, 0.2078], ["Ti", "4d", 0, 0.2271, 0.2421], ["Ti", "4e", 0.5, 0.2394, 0.4717], ["Nb", "2a", 0, 0, 0.4855], ["Sb", "2b", 0.5, 0, 0.7262]]}}, "values": {"formation_energy_eV_per_atom": -0.179, "energy_above_hull_meV_per_atom": 43, "cohesive_energy_eV_per_atom": 4.81, "band_gap_eV": 0.0, "states_at_fermi_level_per_eV_per_atom": 0.8, "unenhanced_sommerfeld_coefficient_mJ_per_K2_per_mol_of_atoms": 1.88, "density_g_per_cm3": 5.87, "volume_Å3_per_atom": 17.75, "magnetic_order": "antiferromagnetic", "kind_of_order_is_decided_in_this_method": true, "net_moment_μB_per_formula_unit": 0.0, "formation_energy_with_spin_orbit_eV_per_atom": -0.178, "band_gap_with_spin_orbit_eV": 0.0, "states_at_fermi_level_with_spin_orbit_per_eV_per_atom": 0.8, "dimensions_of_bonding": 3, "is_polar": true, "nearest_neighbours_Å": {"Ti–Ti": 2.73, "Ti–Nb": 2.78, "Ti–Sb": 2.88}, "neighbours": {"Ti1": "10 Ti at 2.76 to 3.09 Å, 2 Sb at 3.35 Å and 2 Nb at 3.36 Å", "Ti2": "10 Ti at 2.73 to 3.09 Å, 2 Sb at 3.36 Å and 2 Nb at 3.37 Å", "Ti3": "9 Ti at 2.73 to 3.34 Å, 2 Nb at 2.78 and 3.00 Å and 2 Sb at 2.90 Å", "Ti4": "2 Nb at 2.78 Å, 10 Ti at 2.85 to 3.48 Å and 2 Sb at 2.88 and 2.89 Å", "Nb": "12 Ti at 2.78 to 3.37 Å and 2 Sb at 3.22 Å", "Sb": "12 Ti (8 at 2.88 to 2.90 and 4 at 3.35 to 3.36 Å) and 2 Nb at 3.22 Å"}, "lowest_mixture_of_other_formulas": [{"formula": "Ti3Sb", "space_group": "Pm-3n", "share_of_atoms": 0.5, "formation_energy_eV_per_atom": -0.444, "structure_is_from": "the Materials Project"}, {"formula": "Ti", "share_of_atoms": 0.375}, {"formula": "Nb", "share_of_atoms": 0.125}], "energy_above_that_mixture_meV_per_atom": 43}, "notes_on_the_results": {"notes": ["DFT reaches this structure both by itself and after a learned potential has taken the relaxation's first steps. No distortion of lower symmetry was looked for, except any that an order of spins or orbitals brings, so the crystal may be unstable against one.", "In its magnetic order, a distortion strains the crystal by up to 0.2% and shifts atoms by up to 0.02 Å, which is averaged out in the structure that is given."]}, "run_times": {"relaxation_and_ground_state": ["The learned potential PET-MAD, first guess at the structure, which DFT may not use (8 atoms): 14 s on 4 vCPUs (AMD EPYC).", "r²SCAN single point, 7 runs (8 atoms): from 13 s (240 k-points, light settings) to 31 s (256 k-points, spin-polarised, light settings) on 4 vCPUs (AMD EPYC), summing to 2.8 min.", "r²SCAN single point, 11 runs (spin-polarised): from 13 s (16 atoms, 120 k-points, light settings) to 94 s (32 atoms, 64 k-points, light settings) on 16 vCPUs (AMD EPYC), summing to 9.0 min.", "r²SCAN relaxation, 3 runs (spin-polarised): from 16 s (8 atoms, 288 k-points, 4 steps) to 58 s (8 atoms, 256 k-points, 12 steps) on 16 vCPUs (AMD EPYC), summing to 1.9 min.", "r²SCAN relaxation (8 atoms, 96 k-points, spin-polarised, 6 steps): 34 s on 4 vCPUs (AMD EPYC).", "r²SCAN single point (8 atoms, 72 k-points, spin-polarised): 40 s on 4 vCPUs (AMD EPYC).", "r²SCAN single point with band energies (16 atoms, 336 k-points, bands at 252 k-points, spin-polarised): 1.9 min on 16 vCPUs (AMD EPYC).", "r²SCAN single point with density of states (16 atoms, 64 k-points, 512-point k-mesh for the density of states, spin-polarised): 47 s on 16 vCPUs (AMD EPYC).", "r²SCAN+SOC single point with density of states (16 atoms, 64 k-points, 512-point k-mesh for the density of states): 2.1 min on 16 vCPUs (AMD EPYC).", "Together these used 4.5 vCPU-hours."]}}